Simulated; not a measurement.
{"step": "Ta(CH3)(NH3)Cl2* → Ta(NH3)Cl2* + CH3*", "face": "ε-TaN(10-11)", "about": "Part of a network of reactions for the thermal atomic layer deposition of TaN on itself. The slab was cut from the crystal at rev-vdW-DF2's lattice (a = 5.210, c = 2.913 Å), and is 9.2 Å thick, with its lowest 58% of atoms held and N outermost. In rev-vdW-DF2 it had the lowest surface energy of 12 endings with the film's own formula, of 4 low-index faces that aren't polar, each in its smallest cell. In rev-vdW-DF2's tests of this slab with Cl, CO and an adatom, a finer k-mesh than the energies' moved an energy of adsorption by up to 0.02 eV (0.7%), a wider cell (where the site was the same) by 0.006 eV (0.3%), and more held layers by 0.03 eV (1.1%), where the percentages are of those energies' mean size. Vibrations are taken on a rigid slab, so by the reduced mass the stretch of a bond to one of its N, other than H's, can be a quarter or more too low. The film is taken to be this form of the crystal, though it may grow in another, or be amorphous.", "method": "Plane-wave PAW DFT in our DFT code. rev-vdW-DF2 made the structures and vibrations, from starts that learned potentials proposed, and r²SCAN+rVV10, optB88-vdW and RPBE are single points on those structures. optB88-vdW is close kin to rev-vdW-DF2, so their agreement shows little, and RPBE has no dispersion, so it binds large fragments too weakly. A star marks what is adsorbed. Each fragment is alone in its cell on a clean face, where a film that grows is crowded and rough. Energies are electronic, with no zero-point energy unless they say so. The slab is Ta48N48, with its lowest 56 atoms held, in a cell of 1.12 nm² by 25 Å, with a dipole correction. Its k-mesh is 2×2 shifted for structures and 3×3 shifted for energies, which are extrapolated from a Gaussian smearing of 0.2 eV. Each energy had a search for lower electronic states. rev-vdW-DF2's also tested for a magnet, and the other methods have spin only where it found one. Wavenumbers are with the slab held still, so by the reduced mass the stretch of a bond to one of its atoms is too low, by up to about half where that atom is much the lighter. Reactants and products are each at their lowest found, and apart, from runs that aren't among those timed here. Atoms count as bonded within 1.22 times the sum of their covalent radii plus 0.1 Å, and hollows of different stacking aren't told apart.", "search": "The learned potential PET-MAD began 18 scans and 40 guesses with the bonds half made, and refined the lowest, which it also tried at 24 other places. Another learned potential climbed from 32 copies of the lowest tops. DFT tried 3 of the lowest paths, and a lower one may exist. Moves between sites and conformers are taken to be faster than the step. One calculator jumped between all these structures, which is the likely cause of any warning on its trajectory's energy.", "known_errors": ["Against 15 barriers of small molecules on Ru, Rh, Ir and NiAl, derived from measurements (three are those of functionals that match molecular beams, one of them RPBE), the mean absolute error was 0.41 eV (46% of the mean size) in rev-vdW-DF2, 0.50 (55%) in r²SCAN+rVV10, 0.35 (39%) in optB88-vdW and 0.16 (18%) in RPBE. On average rev-vdW-DF2 put the 7 from the gas 0.56 eV (77%) too low, the 5 splittings on the surface 0.29 eV (31%) too low and the 3 recombinations 0.28 eV (22%) too high. In rev-vdW-DF2, 29 differences between them of over 0.2 eV (0.87 on average) were 58% off, and 86% had the right sign. So rev-vdW-DF2 missed our pass mark (0.2 eV and 25%, with differences under 50% off and 85% right in sign). RPBE met it. Trends between faces are barely tested. No measured case had a halogen, a precursor or a large ligand, or was on Mo or a silicide.", "In all 26 whole reactions that were checked against tabulated enthalpies (of metal halides, carbonyls and RuO₄), all four methods put the way from the gaseous precursor to the film too far uphill, by a mean 1.6 to 1.9 eV a molecule (47% to 57% of the mean size). Their spread doesn't show this error, and how it's shared among the steps is unknown.", "A random 162 steps were searched again on PET-MAD alone, about three times as hard and from another seed. In rev-vdW-DF2 its top was over 0.1 eV lower (about 14% of a typical barrier) in 24, and that much higher in 11. Only 10 of the lower ones were converged saddles that lead to the products, and those were at most 0.5 eV lower.", "As a test of the program alone, VASP made r²SCAN+rVV10 single points on the same structures for 1099 steps of smaller fragments without spin. Its barriers differed from our DFT code's by a mean 0.004 eV (0.6% of their mean size), and by at most 0.03."], "outcome": "The top is a saddle that was converged on DFT's forces, with a negative curvature along its mode. DFT relaxations from its two sides gave the structures before and after it. Those could stop at 0.05 eV/Å, so either may be a shelf and no true minimum.", "top_above_the_reactants_eV": {"rev-vdW-DF2": 0.62, "r²SCAN+rVV10": 0.63, "optB88-vdW": 0.58, "RPBE": 0.62, "range": "0.05 eV, 8% of their mean size (0.05 eV without RPBE)"}, "reaction_energy_eV": {"rev-vdW-DF2": -0.26, "r²SCAN+rVV10": -0.3, "optB88-vdW": -0.31, "RPBE": -0.54, "range": "0.28 eV, 79% of their mean size (0.05 eV without RPBE)", "signs": "agree"}, "rates": {"about": "By transition-state theory, at kT/h over the highest in free energy of the top and the two sides, with no tunnelling, diffusion or count of equivalent paths. Where two fragments meet, a constant is per site, and is to be multiplied by both coverages. The adsorbate's atoms vibrate harmonically on a rigid slab, with imaginary modes and those under 50 cm⁻¹ raised to that, which understates the entropy of what is loosely bound.", "°C": [200, 300, 400], "forward": {"rev-vdW-DF2_zero_point_change_to_the_top_eV": -0.05, "rev-vdW-DF2_prefactor_over_the_top_at_300_°C_per_s": "2.5e+13", "log10_rate_constant_per_s": {"rev-vdW-DF2": [7.3, 8.4, 9.2], "r²SCAN+rVV10": [7.1, 8.3, 9.1], "optB88-vdW": [7.7, 8.7, 9.5], "RPBE": [7.3, 8.4, 9.2], "range": [0.6, 0.4, 0.4], "range_without_RPBE": [0.6, 0.4, 0.4]}}, "backward": {"rev-vdW-DF2_zero_point_change_to_the_top_eV": -0.03, "rev-vdW-DF2_prefactor_over_the_top_at_300_°C_per_s": "4.5e+12", "log10_rate_constant_per_s": {"rev-vdW-DF2": [3.6, 5.2, 6.3], "r²SCAN+rVV10": [3.1, 4.8, 6.0], "optB88-vdW": [3.6, 5.2, 6.3], "RPBE": [0.7, 2.8, 4.3], "range": [2.9, 2.4, 2.0], "range_without_RPBE": [0.5, 0.4, 0.3]}}}, "in_rev-vdW-DF2": {"apart": {"Ta(CH3)(NH3)Cl2*": "Ta to 2 N and 3 Ta; C to 1 Ta; H to 1 Ta; Cl to 2 Ta", "Ta(NH3)Cl2*": "Ta to 2 N and 4 Ta; Cl to 1 Ta", "CH3*": "C to 1 Ta"}, "along_the_path": {"before": {"eV_against_the_top_on_the_structures_mesh": -0.32, "parting_Ta1–C2_Å": 2.27, "bonded": "Ta to 2 N and 5 Ta; C to 1 Ta; H to 1 Ta; Cl to 2 Ta; Cl to 1 Ta"}, "top": {"eV_against_the_top_on_the_structures_mesh": 0.0, "parting_Ta1–C2_Å": 3.03, "bonded": "Ta to 2 N and 5 Ta; C to 1 Ta; Cl to 2 Ta; Cl to 1 Ta"}, "after": {"eV_against_the_top_on_the_structures_mesh": -0.71, "parting_Ta1–C2_Å": 4.5, "bonded": "Ta to 2 N and 4 Ta; C to 1 Ta; Cl to 1 Ta (×2)"}}, "at_the_top": {"bonds_to_the_slab_Å": {"Ta1–N(s)": [2.1, 2.12], "Ta1–Ta(s)": [2.58, 3.1, 3.44, 3.56, 3.6], "C2–Ta(s)": [2.25], "Cl6–Ta(s)": [2.57, 2.99], "Cl7–Ta(s)": [2.75]}, "own_bonds_Å": {"Ta1–Cl6": 2.72, "Ta1–Cl7": 2.48, "Ta1–N8": 2.31}, "bader_charge_e": -0.22, "bader_charges_e": {"Ta1": 1.63, "C2": -0.47, "Cl6": -0.69, "Cl7": -0.67, "N8": -1.08}, "work_function_eV": {"clean": 4.28, "with_it": 3.16}, "d_band_centre_of_the_bonded_atoms_when_clean_eV": 0.92, "largest_move_of_a_slab_atom_Å": 0.17, "wavenumbers_cm-1": "64i 66 76 81 86 103 125 127 146 153 165 184 216 269 312 356 404 431 570 578 599 1161 1200 1331 1380 1591 1597 2704 2891 2974 3318 3416 3430", "structure_Å": "Ta1 0.00 0.00 1.01; C2 -2.33 1.79 1.77; H3 -2.49 2.78 2.24; H4 -1.39 1.45 2.30; H5 -3.14 1.12 2.09; Cl6 2.16 -1.58 1.51; Cl7 1.50 1.80 1.82; N8 -0.76 -0.92 2.99; H9 -0.21 -0.66 3.81; H10 -1.74 -0.71 3.20; H11 -0.69 -1.94 2.88; Ta(s) -1.02 -0.29 -1.34; Ta(s) 0.93 -2.93 -0.86; Ta(s) 0.92 2.33 -0.82; N(s) 1.06 0.26 -0.81; Ta(s) 3.21 -0.34 -0.49; Ta(s) -2.16 2.26 -0.42; N(s) -0.54 -1.84 0.14"}}, "run_times": ["a search for a fragment's poses with the learned potential PET-MAD (107 atoms): 876 s on 16 vCPUs (AMD EPYC).", "a search for a step's saddles with the learned potential PET-MAD (107 atoms): 1,811 s on 16 vCPUs (AMD EPYC).", "rev-vdW-DF2 search for a saddle and its ends in our DFT code, with the learned potential PET-MAD choosing the steps, 2 runs (107 atoms): 1,945 to 3,541 s each on 16 vCPUs (AMD EPYC, Intel Xeon).", "rev-vdW-DF2 relaxation of a slab in our DFT code (96 atoms): 72 s on 16 vCPUs (AMD EPYC).", "rev-vdW-DF2 single point on a slab in our DFT code, with a search for lower electronic states, 3 runs (96 to 107 atoms): 51 to 1,028 s each on 16 vCPUs (AMD EPYC, Intel Xeon).", "r²SCAN+rVV10 single point on a slab in our DFT code, with a search for lower electronic states, 2 runs (96 to 107 atoms): 412 to 514 s each on 16 vCPUs (Intel Xeon).", "optB88-vdW single point on a slab in our DFT code, with a search for lower electronic states, 2 runs (96 to 107 atoms): 78 to 154 s each on 16 vCPUs (AMD EPYC).", "RPBE single point on a slab in our DFT code, with a search for lower electronic states, 2 runs (96 to 107 atoms): 153 to 167 s each on 16 vCPUs (Intel Xeon).", "searches for saddles and their ends with a learned potential, and not DFT (107 atoms): 28 s on one shared H100.", "rev-vdW-DF2 force constants of an adsorbate by finite differences in our DFT code, 2 runs (107 atoms): 673 to 2,941 s each on 16 vCPUs (AMD EPYC, Intel Xeon)."]}